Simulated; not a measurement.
{"material": "amorphous Lu₀.₈Si₀.₂O₁.₆ on GaN", "family": "amorphous insulators on GaN and silicon carbide", "design": {"channel": "GaN", "host": "Lu", "guest": "Si", "share": 0.2, "nitrogen": 0}, "what": "one periodic stack of amorphous Lu₀.₈Si₀.₂O₁.₆ and GaN(0001), with two interfaces", "formula": "Ga120Lu32H18N120O73Si8", "method": "Quenched from the melt with the learned potential PET-MAD, and partly relaxed in r²SCAN with the channel's inner planes held. The barriers use this stack's line-up, HSE06 edges for the channel, and dielectric-dependent PBE0 edges for the vibrating glass. The channel is two mirrored halves, whose backs are capped with hydrogen and face each other across a gap.", "check_against_measurements": {"summary": "Barriers for holes were compared with 18 photoemission values from three groups, mostly of simple oxides on GaN. A change of insulator within one group's values was 0.63 eV off, against 1.03 eV for predicting no change, but among the metal oxides alone it was hardly better than predicting no change. Barriers for electrons failed the same check (1.6 eV off, no better than no change), and oxynitrides, the interface's own dipole and the other properties are unchecked.", "properties": {"barrier for holes": {"bar": "missed, with an error in a change of 0.63 eV, where 0.5 was allowed and predicting no change gives 1.03", "least_change_taken_as_resolved": "0.65 eV"}}, "failed": {"barrier for electrons": "an error in a change of 1.63 eV, against a bar of 0.50 and 1.60 for predicting no change"}}, "known_limit": "Against 12 measured cases on GaN and SiC, ten of this method's conduction edges were within about 0.8 eV, as often high as low. MgO's was about 3 eV too low, and that of an oxide of Al and Ti 1.5 eV too high. So a change in the barrier for electrons between insulators was no better than predicting none.", "caveats": ["By our own rule, a cell is partly crystallised if its cations' strongest Bragg peak is over half a perfect crystal's. Glassy ones have 0.15 to 0.4 of it, and some lie between.", "The hybrid's gaps of these glasses can miss those of real films by about 2 eV either way. Silica's is 9.9 eV against a measured 8.9 (Afanas'ev and Stesmans, 2000), and MgO's barriers on GaN are 2.3 eV for holes and 0.1 for electrons, against a measured 1.2 and 2.8 (Supardan and colleagues, 2019)."], "quench_ps": 13.8, "partly_crystallised": false, "strongest_bragg_peak_of_the_cations": 0.208, "barriers_ev": {"electrons": 1.917, "holes": 1.02}, "r2scan_gap_at_one_k_point_ev": 2.136, "largest_force_left_ev_angstrom": 0.441, "structure_from_learned_potential": {"lattice_angstrom": [[9.567, 5.524, 0.0], [-9.567, 5.524, 0.0], [0.0, 0.0, 45.361]], "sites_fractional": [["Ga", 0.0055, 0.5163, 0.6174], ["Ga", 0.17, 0.8398, 0.6183], ["Ga", 0.0102, 0.0087, 0.6192], ["Ga", 0.1737, 0.3398, 0.6171], ["Ga", 0.3444, 0.6684, 0.6167], ["Ga", 0.3431, 0.1779, 0.6204], ["Ga", 0.5036, 0.4992, 0.6195], ["Ga", 0.674, 0.8495, 0.6189], ["Ga", 0.4922, 0.9977, 0.6151], ["Ga", 0.6752, 0.3304, 0.618], ["Ga", 0.8338, 0.6814, 0.6213], ["Ga", 0.8405, 0.1703, 0.6168], ["N", 0.1773, 0.6757, 0.6043], ["N", 0.3311, 0.0081, 0.6035], ["N", 0.1751, 0.1741, 0.6045], ["N", 0.341, 0.5012, 0.6032], ["N", 0.5057, 0.8379, 0.6028], ["N", 0.51, 0.338, 0.6048], ["N", 0.6653, 0.6741, 0.6063], ["N", 0.8435, 0.0059, 0.6039], ["N", 0.6691, 0.162, 0.6031], ["N", 0.8341, 0.51, 0.6058], ["N", 0.0027, 0.8379, 0.6047], ["N", 0.0042, 0.3438, 0.605], ["Ga", 0.1684, 0.6683, 0.5611], ["Ga", 0.3322, 0.0013, 0.5609], ["Ga", 0.1679, 0.167, 0.5615], ["Ga", 0.3347, 0.5, 0.5607], ["Ga", 0.5012, 0.8337, 0.5604], ["Ga", 0.5007, 0.3336, 0.5616], ["Ga", 0.6663, 0.6674, 0.5623], ["Ga", 0.8346, 0.0002, 0.561], ["Ga", 0.667, 0.166, 0.5605], ["Ga", 0.833, 0.5018, 0.5619], ["Ga", 0.9999, 0.8336, 0.5617], ["Ga", 0.0007, 0.3348, 0.5613], ["N", 0.0, 0.5, 0.5472], ["N", 0.1667, 0.8333, 0.5472], ["N", 0.0, 0.0, 0.5472], ["N", 0.1667, 0.3333, 0.5472], ["N", 0.3333, 0.6667, 0.5472], ["N", 0.3333, 0.1667, 0.5472], ["N", 0.5, 0.5, 0.5472], ["N", 0.6667, 0.8333, 0.5472], ["N", 0.5, 0.0, 0.5472], ["N", 0.6667, 0.3333, 0.5472], ["N", 0.8333, 0.6667, 0.5472], ["N", 0.8333, 0.1667, 0.5472], ["Ga", 0.0, 0.5, 0.504], ["Ga", 0.1667, 0.8333, 0.504], ["Ga", 0.0, 0.0, 0.504], ["Ga", 0.1667, 0.3333, 0.504], ["Ga", 0.3333, 0.6667, 0.504], ["Ga", 0.3333, 0.1667, 0.504], ["Ga", 0.5, 0.5, 0.504], ["Ga", 0.6667, 0.8333, 0.504], ["Ga", 0.5, 0.0, 0.504], ["Ga", 0.6667, 0.3333, 0.504], ["Ga", 0.8333, 0.6667, 0.504], ["Ga", 0.8333, 0.1667, 0.504], ["N", 0.1667, 0.6667, 0.4899], ["N", 0.3333, 1.0, 0.4899], ["N", 0.1667, 0.1667, 0.4899], ["N", 0.3333, 0.5, 0.4899], ["N", 0.5, 0.8333, 0.4899], ["N", 0.5, 0.3333, 0.4899], ["N", 0.6667, 0.6667, 0.4899], ["N", 0.8333, 1.0, 0.4899], ["N", 0.6667, 0.1667, 0.4899], ["N", 0.8333, 0.5, 0.4899], ["N", 0.0, 0.8333, 0.4899], ["N", 1.0, 0.3333, 0.4899], ["Ga", 0.1667, 0.6667, 0.4468], ["Ga", 0.3333, 1.0, 0.4468], ["Ga", 0.1667, 0.1667, 0.4468], ["Ga", 0.3333, 0.5, 0.4468], ["Ga", 0.5, 0.8333, 0.4468], ["Ga", 0.5, 0.3333, 0.4468], ["Ga", 0.6667, 0.6667, 0.4468], ["Ga", 0.8333, 1.0, 0.4468], ["Ga", 0.6667, 0.1667, 0.4468], ["Ga", 0.8333, 0.5, 0.4468], ["Ga", 0.0, 0.8333, 0.4468], ["Ga", 1.0, 0.3333, 0.4468], ["N", 0.0, 0.5, 0.4327], ["N", 0.1667, 0.8333, 0.4327], ["N", 0.0, 0.0, 0.4327], ["N", 0.1667, 0.3333, 0.4327], ["N", 0.3333, 0.6667, 0.4327], ["N", 0.3333, 0.1667, 0.4327], ["N", 0.5, 0.5, 0.4327], ["N", 0.6667, 0.8333, 0.4327], ["N", 0.5, 0.0, 0.4327], ["N", 0.6667, 0.3333, 0.4327], ["N", 0.8333, 0.6667, 0.4327], ["N", 0.8333, 0.1667, 0.4327], ["Ga", 0.0, 0.5, 0.3895], ["Ga", 0.1667, 0.8333, 0.3895], ["Ga", 0.0, 0.0, 0.3895], ["Ga", 0.1667, 0.3333, 0.3895], ["Ga", 0.3333, 0.6667, 0.3895], ["Ga", 0.3333, 0.1667, 0.3895], ["Ga", 0.5, 0.5, 0.3895], ["Ga", 0.6667, 0.8333, 0.3895], ["Ga", 0.5, 0.0, 0.3895], ["Ga", 0.6667, 0.3333, 0.3895], ["Ga", 0.8333, 0.6667, 0.3895], ["Ga", 0.8333, 0.1667, 0.3895], ["N", 0.1667, 0.6667, 0.3754], ["N", 0.3333, 1.0, 0.3754], ["N", 0.1667, 0.1667, 0.3754], ["N", 0.3333, 0.5, 0.3754], ["N", 0.5, 0.8333, 0.3754], ["N", 0.5, 0.3333, 0.3754], ["N", 0.6667, 0.6667, 0.3754], ["N", 0.8333, 1.0, 0.3754], ["N", 0.6667, 0.1667, 0.3754], ["N", 0.8333, 0.5, 0.3754], ["N", 0.0, 0.8333, 0.3754], ["N", 1.0, 0.3333, 0.3754], ["H", 0.3333, 1.0, 0.3529], ["H", 0.1667, 0.1667, 0.3529], ["H", 0.3333, 0.5, 0.3529], ["H", 0.5, 0.8333, 0.3529], ["H", 0.6667, 0.6667, 0.3529], ["H", 0.6667, 0.1667, 0.3529], ["H", 0.8333, 0.5, 0.3529], ["H", 0.0, 0.8333, 0.3529], ["H", 1.0, 0.3333, 0.3529], ["Ga", 0.9946, 0.4935, 0.9992], ["Ga", 0.1652, 0.8388, 0.0015], ["Ga", 0.9963, 0.0021, 0.9991], ["Ga", 0.1646, 0.3341, 0.002], ["Ga", 0.329, 0.6664, 0.0076], ["Ga", 0.331, 0.1711, 0.0029], ["Ga", 0.4992, 0.5096, 0.9966], ["Ga", 0.6663, 0.8433, 0.9979], ["Ga", 0.4927, 0.0003, 0.0019], ["Ga", 0.6614, 0.3276, 0.9984], ["Ga", 0.8273, 0.6623, 0.0006], ["Ga", 0.8338, 0.1659, 0.001], ["N", 0.1611, 0.6671, 0.013], ["N", 0.3298, 0.0031, 0.0159], ["N", 0.1634, 0.1668, 0.0151], ["N", 0.3333, 0.5021, 0.015], ["N", 0.4947, 0.8346, 0.0148], ["N", 0.5001, 0.3414, 0.0127], ["N", 0.6635, 0.6727, 0.0124], ["N", 0.8308, 0.9994, 0.015], ["N", 0.6629, 0.163, 0.0143], ["N", 0.8288, 0.4954, 0.0139], ["N", 0.9957, 0.8314, 0.014], ["N", 0.9986, 0.3331, 0.0154], ["Ga", 0.1639, 0.6663, 0.0579], ["Ga", 0.3332, 0.0005, 0.0584], ["Ga", 0.1654, 0.1658, 0.0577], ["Ga", 0.3341, 0.4986, 0.0582], ["Ga", 0.5017, 0.8351, 0.0582], ["Ga", 0.5014, 0.3356, 0.0565], ["Ga", 0.6659, 0.6676, 0.0562], ["Ga", 0.8332, 0.9997, 0.0573], ["Ga", 0.667, 0.167, 0.0572], ["Ga", 0.8325, 0.499, 0.0568], ["Ga", 0.9987, 0.8334, 0.057], ["Ga", 0.9995, 0.3331, 0.0578], ["N", 0.0, 0.5, 0.0714], ["N", 0.1667, 0.8333, 0.0714], ["N", 0.0, 0.0, 0.0714], ["N", 0.1667, 0.3333, 0.0714], ["N", 0.3333, 0.6667, 0.0714], ["N", 0.3333, 0.1667, 0.0714], ["N", 0.5, 0.5, 0.0714], ["N", 0.6667, 0.8333, 0.0714], ["N", 0.5, 0.0, 0.0714], ["N", 0.6667, 0.3333, 0.0714], ["N", 0.8333, 0.6667, 0.0714], ["N", 0.8333, 0.1667, 0.0714], ["Ga", 0.0, 0.5, 0.1145], ["Ga", 0.1667, 0.8333, 0.1145], ["Ga", 0.0, 0.0, 0.1145], ["Ga", 0.1667, 0.3333, 0.1145], ["Ga", 0.3333, 0.6667, 0.1145], ["Ga", 0.3333, 0.1667, 0.1145], ["Ga", 0.5, 0.5, 0.1145], ["Ga", 0.6667, 0.8333, 0.1145], ["Ga", 0.5, 0.0, 0.1145], ["Ga", 0.6667, 0.3333, 0.1145], ["Ga", 0.8333, 0.6667, 0.1145], ["Ga", 0.8333, 0.1667, 0.1145], ["N", 0.1667, 0.6667, 0.1286], ["N", 0.3333, 1.0, 0.1286], ["N", 0.1667, 0.1667, 0.1286], ["N", 0.3333, 0.5, 0.1286], ["N", 0.5, 0.8333, 0.1286], ["N", 0.5, 0.3333, 0.1286], ["N", 0.6667, 0.6667, 0.1286], ["N", 0.8333, 1.0, 0.1286], ["N", 0.6667, 0.1667, 0.1286], ["N", 0.8333, 0.5, 0.1286], ["N", 0.0, 0.8333, 0.1286], ["N", 1.0, 0.3333, 0.1286], ["Ga", 0.1667, 0.6667, 0.1718], ["Ga", 0.3333, 1.0, 0.1718], ["Ga", 0.1667, 0.1667, 0.1718], ["Ga", 0.3333, 0.5, 0.1718], ["Ga", 0.5, 0.8333, 0.1718], ["Ga", 0.5, 0.3333, 0.1718], ["Ga", 0.6667, 0.6667, 0.1718], ["Ga", 0.8333, 1.0, 0.1718], ["Ga", 0.6667, 0.1667, 0.1718], ["Ga", 0.8333, 0.5, 0.1718], ["Ga", 0.0, 0.8333, 0.1718], ["Ga", 1.0, 0.3333, 0.1718], ["N", 0.0, 0.5, 0.1859], ["N", 0.1667, 0.8333, 0.1859], ["N", 0.0, 0.0, 0.1859], ["N", 0.1667, 0.3333, 0.1859], ["N", 0.3333, 0.6667, 0.1859], ["N", 0.3333, 0.1667, 0.1859], ["N", 0.5, 0.5, 0.1859], ["N", 0.6667, 0.8333, 0.1859], ["N", 0.5, 0.0, 0.1859], ["N", 0.6667, 0.3333, 0.1859], ["N", 0.8333, 0.6667, 0.1859], ["N", 0.8333, 0.1667, 0.1859], ["Ga", 0.0, 0.5, 0.229], ["Ga", 0.1667, 0.8333, 0.229], ["Ga", 0.0, 0.0, 0.229], ["Ga", 0.1667, 0.3333, 0.229], ["Ga", 0.3333, 0.6667, 0.229], ["Ga", 0.3333, 0.1667, 0.229], ["Ga", 0.5, 0.5, 0.229], ["Ga", 0.6667, 0.8333, 0.229], ["Ga", 0.5, 0.0, 0.229], ["Ga", 0.6667, 0.3333, 0.229], ["Ga", 0.8333, 0.6667, 0.229], ["Ga", 0.8333, 0.1667, 0.229], ["N", 0.1667, 0.6667, 0.2431], ["N", 0.3333, 1.0, 0.2431], ["N", 0.1667, 0.1667, 0.2431], ["N", 0.3333, 0.5, 0.2431], ["N", 0.5, 0.8333, 0.2431], ["N", 0.5, 0.3333, 0.2431], ["N", 0.6667, 0.6667, 0.2431], ["N", 0.8333, 1.0, 0.2431], ["N", 0.6667, 0.1667, 0.2431], ["N", 0.8333, 0.5, 0.2431], ["N", 0.0, 0.8333, 0.2431], ["N", 1.0, 0.3333, 0.2431], ["H", 0.3333, 1.0, 0.2656], ["H", 0.1667, 0.1667, 0.2656], ["H", 0.3333, 0.5, 0.2656], ["H", 0.5, 0.8333, 0.2656], ["H", 0.6667, 0.6667, 0.2656], ["H", 0.6667, 0.1667, 0.2656], ["H", 0.8333, 0.5, 0.2656], ["H", 0.0, 0.8333, 0.2656], ["H", 1.0, 0.3333, 0.2656], ["O", 0.8272, 0.6437, 0.9601], ["Lu", 0.6991, 0.5756, 0.7416], ["Lu", 0.5133, 0.7644, 0.7483], ["O", 0.9412, 0.1917, 0.8128], ["Si", 0.6933, 0.776, 0.799], ["O", 0.9161, 0.6758, 0.7575], ["Lu", 0.9829, 0.8255, 0.9397], ["O", 0.037, 0.0276, 0.6595], ["O", 0.4434, 0.8422, 0.8409], ["O", 0.2076, 0.7225, 0.8744], ["O", 0.7387, 0.4489, 0.8905], ["O", 0.4892, 0.9003, 0.7087], ["O", 0.4753, 0.5277, 0.9562], ["Lu", 0.6458, 0.0757, 0.6746], ["Si", 0.3257, 0.0207, 0.9473], ["O", 0.5314, 0.3696, 0.8358], ["O", 0.5075, 0.4859, 0.662], ["O", 0.837, 0.3061, 0.8546], ["Lu", 0.8243, 0.4734, 0.9363], ["O", 0.1287, 0.2282, 0.9074], ["O", 0.3388, 0.6511, 0.7791], ["Lu", 0.3237, 0.1978, 0.7541], ["O", 0.8574, 0.0701, 0.8649], ["Lu", 0.6567, 0.0923, 0.937], ["O", 0.3057, 0.711, 0.9268], ["O", 0.1301, 0.0194, 0.7754], ["O", 0.3641, 0.2021, 0.6616], ["O", 0.0955, 0.355, 0.7142], ["O", 0.4774, 0.1937, 0.7875], ["Lu", 0.9993, 0.7276, 0.8704], ["O", 0.6741, 0.0667, 0.8318], ["O", 0.5928, 0.704, 0.8907], ["Lu", 0.2566, 0.699, 0.8199], ["O", 0.1653, 0.8379, 0.6596], ["O", 0.2025, 0.2027, 0.85], ["O", 0.4091, 0.6058, 0.7131], ["O", 0.5945, 0.1689, 0.7117], ["Si", 0.1688, 0.6374, 0.9063], ["O", 0.3328, 0.0214, 0.7276], ["Lu", 0.5055, 0.7238, 0.9297], ["O", 0.1278, 0.4754, 0.9004], ["O", 0.922, 0.0765, 0.7308], ["Lu", 0.6241, 0.56, 0.8662], ["O", 0.531, 0.9884, 0.759], ["O", 0.2263, 0.4936, 0.8313], ["O", 0.6963, 0.7566, 0.7176], ["O", 0.0315, 0.6545, 0.9149], ["O", 0.6869, 0.8904, 0.6604], ["O", 0.0257, 0.8732, 0.7103], ["Lu", 0.5795, 0.3424, 0.6868], ["O", 0.8551, 0.1693, 0.6583], ["Lu", 0.873, 0.9149, 0.6909], ["Lu", 0.2219, 0.3848, 0.8701], ["Lu", 0.3205, 0.4003, 0.6932], ["O", 0.4085, 0.3968, 0.8902], ["Si", 0.5311, 0.3518, 0.8], ["O", 0.4583, 0.0097, 0.9607], ["O", 0.8412, 0.1609, 0.9609], ["O", 0.1873, 0.8825, 0.9606], ["O", 0.1494, 0.7077, 0.7143], ["O", 0.6612, 0.3008, 0.9586], ["O", 0.3328, 0.1631, 0.961], ["O", 0.1234, 0.9389, 0.861], ["Lu", 0.9635, 0.6665, 0.6876], ["O", 0.1791, 0.3607, 0.6573], ["O", 0.1913, 0.1852, 0.7145], ["O", 0.6809, 0.4581, 0.7857], ["Lu", 0.2005, 0.0249, 0.683], ["Lu", 0.5657, 0.6871, 0.6791], ["Lu", 0.0062, 0.3597, 0.6741], ["Lu", 0.6371, 0.8781, 0.8617], ["Lu", 0.1811, 0.9553, 0.8164], ["O", 0.3773, 0.6645, 0.6564], ["O", 0.6977, 0.9132, 0.7849], ["Lu", 0.3918, 0.2118, 0.8659], ["O", 0.377, 0.046, 0.8396], ["O", 0.6299, 0.8763, 0.9602], ["Lu", 0.9345, 0.0437, 0.7807], ["O", 0.5636, 0.9324, 0.9021], ["O", 0.0156, 0.5399, 0.6584], ["Si", 0.0742, 0.2159, 0.7299], ["O", 0.9905, 0.9933, 0.9598], ["O", 0.4537, 0.9675, 0.6548], ["O", 0.0694, 0.7198, 0.8228], ["O", 0.7655, 0.5084, 0.7044], ["Lu", 0.8708, 0.6348, 0.803], ["O", 0.8637, 0.8319, 0.8011], ["O", 0.573, 0.1806, 0.8825], ["Lu", 0.0122, 0.3074, 0.9344], ["Lu", 0.3059, 0.7751, 0.6811], ["Si", 0.8357, 0.1673, 0.8395], ["Lu", 0.0287, 0.0459, 0.8793], ["Lu", 0.3279, 0.3293, 0.9356], ["O", 0.6266, 0.7201, 0.8314], ["Lu", 0.4993, 0.0157, 0.8044], ["O", 0.8119, 0.2781, 0.9113], ["O", 0.1278, 0.2572, 0.7639], ["O", 0.9208, 0.8395, 0.898], ["Si", 0.736, 0.3026, 0.8821], ["O", 0.2803, 0.8721, 0.7895], ["O", 0.3206, 0.0348, 0.9121], ["Lu", 0.3936, 0.9343, 0.8788], ["O", 0.6085, 0.6581, 0.7742], ["O", 0.4023, 0.3704, 0.7873], ["O", 0.9904, 0.4677, 0.9594], ["O", 0.1818, 0.3453, 0.9622], ["Lu", 0.1264, 0.8275, 0.748], ["O", 0.6818, 0.2812, 0.6565], ["O", 0.8315, 0.7259, 0.6611], ["Lu", 0.2627, 0.4434, 0.7896], ["O", 0.4694, 0.3711, 0.7242], ["O", 0.8142, 0.6323, 0.8467], ["Si", 0.4856, 0.0257, 0.7286]]}, "structure_after_r2scan": {"lattice_angstrom": [[9.567, 5.524, 0.0], [-9.567, 5.524, 0.0], [0.0, 0.0, 45.361]], "sites_fractional": [["Ga", 0.0045, 0.5097, 0.618], ["Ga", 0.1669, 0.8341, 0.6179], ["Ga", 0.0078, 0.0025, 0.6194], ["Ga", 0.171, 0.3352, 0.6172], ["Ga", 0.3425, 0.6638, 0.6157], ["Ga", 0.34, 0.1732, 0.6209], ["Ga", 0.5028, 0.4951, 0.6204], ["Ga", 0.6717, 0.8411, 0.6194], ["Ga", 0.4912, 0.9937, 0.6154], ["Ga", 0.673, 0.3244, 0.6188], ["Ga", 0.8347, 0.6731, 0.621], ["Ga", 0.8376, 0.1645, 0.6167], ["N", 0.1746, 0.6703, 0.6041], ["N", 0.3297, 0.0041, 0.6039], ["N", 0.1727, 0.1693, 0.6047], ["N", 0.3396, 0.4958, 0.6033], ["N", 0.5054, 0.8341, 0.6027], ["N", 0.5081, 0.3332, 0.6054], ["N", 0.6655, 0.6683, 0.6064], ["N", 0.8408, 0.9998, 0.6041], ["N", 0.6672, 0.1577, 0.603], ["N", 0.8333, 0.5027, 0.6057], ["N", 0.001, 0.8332, 0.6042], ["N", 0.0022, 0.3384, 0.6047], ["Ga", 0.1677, 0.6675, 0.5611], ["Ga", 0.3321, 0.0011, 0.5612], ["Ga", 0.1677, 0.1664, 0.5618], ["Ga", 0.3346, 0.499, 0.5609], ["Ga", 0.5016, 0.8337, 0.5606], ["Ga", 0.5006, 0.3332, 0.5621], ["Ga", 0.6662, 0.6667, 0.5625], ["Ga", 0.8343, 0.9993, 0.5613], ["Ga", 0.6668, 0.1657, 0.5607], ["Ga", 0.8328, 0.5009, 0.5622], ["Ga", 0.9996, 0.8332, 0.5616], ["Ga", 0.0004, 0.3344, 0.5614], ["N", 0.0, 0.5, 0.5472], ["N", 0.1667, 0.8333, 0.5472], ["N", 0.0, 0.0, 0.5472], ["N", 0.1667, 0.3333, 0.5472], ["N", 0.3333, 0.6667, 0.5472], ["N", 0.3333, 0.1667, 0.5472], ["N", 0.5, 0.5, 0.5472], ["N", 0.6667, 0.8333, 0.5472], ["N", 0.5, 0.0, 0.5472], ["N", 0.6667, 0.3333, 0.5472], ["N", 0.8333, 0.6667, 0.5472], ["N", 0.8333, 0.1667, 0.5472], ["Ga", 0.0, 0.5, 0.504], ["Ga", 0.1667, 0.8333, 0.504], ["Ga", 0.0, 0.0, 0.504], ["Ga", 0.1667, 0.3333, 0.504], ["Ga", 0.3333, 0.6667, 0.504], ["Ga", 0.3333, 0.1667, 0.504], ["Ga", 0.5, 0.5, 0.504], ["Ga", 0.6667, 0.8333, 0.504], ["Ga", 0.5, 0.0, 0.504], ["Ga", 0.6667, 0.3333, 0.504], ["Ga", 0.8333, 0.6667, 0.504], ["Ga", 0.8333, 0.1667, 0.504], ["N", 0.1667, 0.6667, 0.4899], ["N", 0.3333, 1.0, 0.4899], ["N", 0.1667, 0.1667, 0.4899], ["N", 0.3333, 0.5, 0.4899], ["N", 0.5, 0.8333, 0.4899], ["N", 0.5, 0.3333, 0.4899], ["N", 0.6667, 0.6667, 0.4899], ["N", 0.8333, 1.0, 0.4899], ["N", 0.6667, 0.1667, 0.4899], ["N", 0.8333, 0.5, 0.4899], ["N", 0.0, 0.8333, 0.4899], ["N", 1.0, 0.3333, 0.4899], ["Ga", 0.1667, 0.6667, 0.4468], ["Ga", 0.3333, 1.0, 0.4468], ["Ga", 0.1667, 0.1667, 0.4468], ["Ga", 0.3333, 0.5, 0.4468], ["Ga", 0.5, 0.8333, 0.4468], ["Ga", 0.5, 0.3333, 0.4468], ["Ga", 0.6667, 0.6667, 0.4468], ["Ga", 0.8333, 1.0, 0.4468], ["Ga", 0.6667, 0.1667, 0.4468], ["Ga", 0.8333, 0.5, 0.4468], ["Ga", 0.0, 0.8333, 0.4468], ["Ga", 1.0, 0.3333, 0.4468], ["N", 0.0, 0.5, 0.4327], ["N", 0.1667, 0.8333, 0.4327], ["N", 0.0, 0.0, 0.4327], ["N", 0.1667, 0.3333, 0.4327], ["N", 0.3333, 0.6667, 0.4327], ["N", 0.3333, 0.1667, 0.4327], ["N", 0.5, 0.5, 0.4327], ["N", 0.6667, 0.8333, 0.4327], ["N", 0.5, 0.0, 0.4327], ["N", 0.6667, 0.3333, 0.4327], ["N", 0.8333, 0.6667, 0.4327], ["N", 0.8333, 0.1667, 0.4327], ["Ga", 0.0, 0.5, 0.3895], ["Ga", 0.1667, 0.8333, 0.3895], ["Ga", 0.0, 0.0, 0.3895], ["Ga", 0.1667, 0.3333, 0.3895], ["Ga", 0.3333, 0.6667, 0.3895], ["Ga", 0.3333, 0.1667, 0.3895], ["Ga", 0.5, 0.5, 0.3895], ["Ga", 0.6667, 0.8333, 0.3895], ["Ga", 0.5, 0.0, 0.3895], ["Ga", 0.6667, 0.3333, 0.3895], ["Ga", 0.8333, 0.6667, 0.3895], ["Ga", 0.8333, 0.1667, 0.3895], ["N", 0.1667, 0.6667, 0.3754], ["N", 0.3333, 1.0, 0.3754], ["N", 0.1667, 0.1667, 0.3754], ["N", 0.3333, 0.5, 0.3754], ["N", 0.5, 0.8333, 0.3754], ["N", 0.5, 0.3333, 0.3754], ["N", 0.6667, 0.6667, 0.3754], ["N", 0.8333, 1.0, 0.3754], ["N", 0.6667, 0.1667, 0.3754], ["N", 0.8333, 0.5, 0.3754], ["N", 0.0, 0.8333, 0.3754], ["N", 1.0, 0.3333, 0.3754], ["H", 0.3333, 1.0, 0.3529], ["H", 0.1667, 0.1667, 0.3529], ["H", 0.3333, 0.5, 0.3529], ["H", 0.5, 0.8333, 0.3529], ["H", 0.6667, 0.6667, 0.3529], ["H", 0.6667, 0.1667, 0.3529], ["H", 0.8333, 0.5, 0.3529], ["H", 0.0, 0.8333, 0.3529], ["H", 1.0, 0.3333, 0.3529], ["Ga", 0.9969, 0.4937, 0.9993], ["Ga", 0.1686, 0.8386, 0.0016], ["Ga", 0.999, 0.002, 0.9991], ["Ga", 0.1673, 0.334, 0.0027], ["Ga", 0.3322, 0.6667, 0.0073], ["Ga", 0.3331, 0.1691, 0.0027], ["Ga", 0.5014, 0.5109, 0.9965], ["Ga", 0.6695, 0.8429, 0.9972], ["Ga", 0.4975, 0.0013, 0.0011], ["Ga", 0.6645, 0.3287, 0.9978], ["Ga", 0.8307, 0.6629, 0.9999], ["Ga", 0.8365, 0.166, 0.0007], ["N", 0.1641, 0.6673, 0.0134], ["N", 0.3343, 0.0028, 0.0157], ["N", 0.1666, 0.1662, 0.0153], ["N", 0.3362, 0.503, 0.0154], ["N", 0.4984, 0.8354, 0.0143], ["N", 0.5015, 0.3409, 0.0124], ["N", 0.667, 0.673, 0.0122], ["N", 0.8331, 0.9991, 0.0148], ["N", 0.6657, 0.164, 0.0141], ["N", 0.831, 0.4961, 0.0139], ["N", 0.9991, 0.8312, 0.014], ["N", 0.0007, 0.3331, 0.0156], ["Ga", 0.1642, 0.6662, 0.0577], ["Ga", 0.3338, 0.0005, 0.0582], ["Ga", 0.1658, 0.1656, 0.0577], ["Ga", 0.3344, 0.4988, 0.0582], ["Ga", 0.5022, 0.8355, 0.0578], ["Ga", 0.5016, 0.3357, 0.0562], ["Ga", 0.6665, 0.6678, 0.0559], ["Ga", 0.8334, 0.9997, 0.057], ["Ga", 0.6672, 0.1672, 0.0569], ["Ga", 0.8325, 0.4992, 0.0566], ["Ga", 0.9989, 0.8331, 0.0569], ["Ga", 0.9995, 0.333, 0.0577], ["N", 0.0, 0.5, 0.0714], ["N", 0.1667, 0.8333, 0.0714], ["N", 0.0, 0.0, 0.0714], ["N", 0.1667, 0.3333, 0.0714], ["N", 0.3333, 0.6667, 0.0714], ["N", 0.3333, 0.1667, 0.0714], ["N", 0.5, 0.5, 0.0714], ["N", 0.6667, 0.8333, 0.0714], ["N", 0.5, 0.0, 0.0714], ["N", 0.6667, 0.3333, 0.0714], ["N", 0.8333, 0.6667, 0.0714], ["N", 0.8333, 0.1667, 0.0714], ["Ga", 0.0, 0.5, 0.1145], ["Ga", 0.1667, 0.8333, 0.1145], ["Ga", 0.0, 0.0, 0.1145], ["Ga", 0.1667, 0.3333, 0.1145], ["Ga", 0.3333, 0.6667, 0.1145], ["Ga", 0.3333, 0.1667, 0.1145], ["Ga", 0.5, 0.5, 0.1145], ["Ga", 0.6667, 0.8333, 0.1145], ["Ga", 0.5, 0.0, 0.1145], ["Ga", 0.6667, 0.3333, 0.1145], ["Ga", 0.8333, 0.6667, 0.1145], ["Ga", 0.8333, 0.1667, 0.1145], ["N", 0.1667, 0.6667, 0.1286], ["N", 0.3333, 1.0, 0.1286], ["N", 0.1667, 0.1667, 0.1286], ["N", 0.3333, 0.5, 0.1286], ["N", 0.5, 0.8333, 0.1286], ["N", 0.5, 0.3333, 0.1286], ["N", 0.6667, 0.6667, 0.1286], ["N", 0.8333, 1.0, 0.1286], ["N", 0.6667, 0.1667, 0.1286], ["N", 0.8333, 0.5, 0.1286], ["N", 0.0, 0.8333, 0.1286], ["N", 1.0, 0.3333, 0.1286], ["Ga", 0.1667, 0.6667, 0.1718], ["Ga", 0.3333, 1.0, 0.1718], ["Ga", 0.1667, 0.1667, 0.1718], ["Ga", 0.3333, 0.5, 0.1718], ["Ga", 0.5, 0.8333, 0.1718], ["Ga", 0.5, 0.3333, 0.1718], ["Ga", 0.6667, 0.6667, 0.1718], ["Ga", 0.8333, 1.0, 0.1718], ["Ga", 0.6667, 0.1667, 0.1718], ["Ga", 0.8333, 0.5, 0.1718], ["Ga", 0.0, 0.8333, 0.1718], ["Ga", 1.0, 0.3333, 0.1718], ["N", 0.0, 0.5, 0.1859], ["N", 0.1667, 0.8333, 0.1859], ["N", 0.0, 0.0, 0.1859], ["N", 0.1667, 0.3333, 0.1859], ["N", 0.3333, 0.6667, 0.1859], ["N", 0.3333, 0.1667, 0.1859], ["N", 0.5, 0.5, 0.1859], ["N", 0.6667, 0.8333, 0.1859], ["N", 0.5, 0.0, 0.1859], ["N", 0.6667, 0.3333, 0.1859], ["N", 0.8333, 0.6667, 0.1859], ["N", 0.8333, 0.1667, 0.1859], ["Ga", 0.0, 0.5, 0.229], ["Ga", 0.1667, 0.8333, 0.229], ["Ga", 0.0, 0.0, 0.229], ["Ga", 0.1667, 0.3333, 0.229], ["Ga", 0.3333, 0.6667, 0.229], ["Ga", 0.3333, 0.1667, 0.229], ["Ga", 0.5, 0.5, 0.229], ["Ga", 0.6667, 0.8333, 0.229], ["Ga", 0.5, 0.0, 0.229], ["Ga", 0.6667, 0.3333, 0.229], ["Ga", 0.8333, 0.6667, 0.229], ["Ga", 0.8333, 0.1667, 0.229], ["N", 0.1667, 0.6667, 0.2431], ["N", 0.3333, 1.0, 0.2431], ["N", 0.1667, 0.1667, 0.2431], ["N", 0.3333, 0.5, 0.2431], ["N", 0.5, 0.8333, 0.2431], ["N", 0.5, 0.3333, 0.2431], ["N", 0.6667, 0.6667, 0.2431], ["N", 0.8333, 1.0, 0.2431], ["N", 0.6667, 0.1667, 0.2431], ["N", 0.8333, 0.5, 0.2431], ["N", 0.0, 0.8333, 0.2431], ["N", 1.0, 0.3333, 0.2431], ["H", 0.3333, 1.0, 0.2656], ["H", 0.1667, 0.1667, 0.2656], ["H", 0.3333, 0.5, 0.2656], ["H", 0.5, 0.8333, 0.2656], ["H", 0.6667, 0.6667, 0.2656], ["H", 0.6667, 0.1667, 0.2656], ["H", 0.8333, 0.5, 0.2656], ["H", 0.0, 0.8333, 0.2656], ["H", 1.0, 0.3333, 0.2656], ["O", 0.8358, 0.6465, 0.9594], ["Lu", 0.6933, 0.5684, 0.7429], ["Lu", 0.3852, 0.6857, 0.7495], ["O", 0.9583, 0.199, 0.8123], ["Si", 0.6559, 0.7353, 0.7975], ["O", 0.9149, 0.629, 0.7555], ["Lu", 0.9971, 0.8276, 0.9393], ["O", 0.0318, 0.0096, 0.6596], ["O", 0.4517, 0.8282, 0.8397], ["O", 0.2013, 0.7175, 0.8708], ["O", 0.7458, 0.4414, 0.8901], ["O", 0.4713, 0.874, 0.7098], ["O", 0.4786, 0.5305, 0.9563], ["Lu", 0.643, 0.0561, 0.6755], ["Si", 0.3343, 0.0159, 0.9466], ["O", 0.5256, 0.3469, 0.837], ["O", 0.5019, 0.4779, 0.6626], ["O", 0.8543, 0.3119, 0.8548], ["Lu", 0.8321, 0.4749, 0.9356], ["O", 0.136, 0.2304, 0.9087], ["O", 0.2387, 0.5543, 0.781], ["Lu", 0.3071, 0.1771, 0.7545], ["O", 0.8572, 0.0659, 0.8623], ["Lu", 0.6681, 0.0849, 0.935], ["O", 0.3282, 0.7398, 0.9191], ["O", 0.1131, 0.9752, 0.7745], ["O", 0.3541, 0.1938, 0.6626], ["O", 0.0613, 0.3107, 0.7161], ["O", 0.4492, 0.1663, 0.7902], ["Lu", 0.0003, 0.7338, 0.8666], ["O", 0.6824, 0.0906, 0.8295], ["O", 0.606, 0.6967, 0.8881], ["Lu", 0.2461, 0.6713, 0.8215], ["O", 0.161, 0.8257, 0.6589], ["O", 0.2217, 0.2097, 0.8531], ["O", 0.3732, 0.5659, 0.7124], ["O", 0.5907, 0.1473, 0.712], ["Si", 0.1751, 0.6433, 0.9038], ["O", 0.33, 0.0042, 0.7292], ["Lu", 0.5215, 0.7279, 0.9264], ["O", 0.1473, 0.4847, 0.9033], ["O", 0.9031, 0.0298, 0.7325], ["Lu", 0.625, 0.5395, 0.8655], ["O", 0.5397, 0.9804, 0.7601], ["O", 0.2202, 0.4798, 0.8385], ["O", 0.6972, 0.7224, 0.7145], ["O", 0.0385, 0.6565, 0.9138], ["O", 0.6818, 0.8712, 0.6612], ["O", 0.0231, 0.8463, 0.7106], ["Lu", 0.5731, 0.3203, 0.6891], ["O", 0.8493, 0.1578, 0.6577], ["Lu", 0.8648, 0.8836, 0.6906], ["Lu", 0.2491, 0.391, 0.8755], ["Lu", 0.3076, 0.3644, 0.6921], ["O", 0.4294, 0.387, 0.8941], ["Si", 0.503, 0.3285, 0.8015], ["O", 0.4704, 0.0101, 0.9594], ["O", 0.8481, 0.161, 0.961], ["O", 0.198, 0.8777, 0.9605], ["O", 0.1607, 0.6858, 0.716], ["O", 0.6677, 0.3063, 0.9582], ["O", 0.3387, 0.156, 0.9609], ["O", 0.0496, 0.9238, 0.8442], ["Lu", 0.9518, 0.6392, 0.6901], ["O", 0.1688, 0.3465, 0.6575], ["O", 0.173, 0.155, 0.7143], ["O", 0.6477, 0.4405, 0.7856], ["Lu", 0.1947, 0.0062, 0.6836], ["Lu", 0.5433, 0.6704, 0.6821], ["Lu", 0.9976, 0.344, 0.6757], ["Lu", 0.6495, 0.8607, 0.8549], ["Lu", 0.1919, 0.9365, 0.8137], ["O", 0.371, 0.6566, 0.6551], ["O", 0.7155, 0.9011, 0.8042], ["Lu", 0.4017, 0.196, 0.8694], ["O", 0.3631, 0.0174, 0.844], ["O", 0.6382, 0.874, 0.959], ["Lu", 0.9232, 0.9952, 0.7818], ["O", 0.5927, 0.9274, 0.8999], ["O", 0.0148, 0.5285, 0.6592], ["Si", 0.051, 0.1752, 0.7308], ["O", 0.0023, 0.9929, 0.9601], ["O", 0.4536, 0.9604, 0.655], ["O", 0.0677, 0.7056, 0.8202], ["O", 0.7529, 0.4869, 0.7068], ["Lu", 0.8613, 0.595, 0.8012], ["O", 0.8059, 0.7496, 0.7868], ["O", 0.5878, 0.1702, 0.8838], ["Lu", 0.0217, 0.3107, 0.9351], ["Lu", 0.2965, 0.763, 0.6792], ["Si", 0.8437, 0.1716, 0.8381], ["Lu", 0.0326, 0.053, 0.8761], ["Lu", 0.3351, 0.3249, 0.9377], ["O", 0.5975, 0.6608, 0.8292], ["Lu", 0.5014, 0.0014, 0.8047], ["O", 0.8268, 0.278, 0.9114], ["O", 0.1082, 0.2055, 0.7645], ["O", 0.9553, 0.858, 0.8974], ["Si", 0.7489, 0.2982, 0.8822], ["O", 0.2894, 0.8363, 0.7867], ["O", 0.3261, 0.0262, 0.9112], ["Lu", 0.4098, 0.9143, 0.8803], ["O", 0.5491, 0.6682, 0.7703], ["O", 0.3684, 0.34, 0.7903], ["O", 0.9967, 0.4708, 0.9598], ["O", 0.1882, 0.3448, 0.9634], ["Lu", 0.119, 0.7967, 0.7487], ["O", 0.677, 0.2693, 0.6569], ["O", 0.8407, 0.7044, 0.6609], ["Lu", 0.1879, 0.3617, 0.8002], ["O", 0.452, 0.3428, 0.7248], ["O", 0.8152, 0.6176, 0.8451], ["Si", 0.482, 0.006, 0.73]]}, "definitions": "The barrier for holes is the channel's valence edge less the insulator's, and that for electrons is the insulator's conduction edge less the channel's. By our own rule, the glass's valence edge passes over one filled level for every 20 anions, which in oxides usually puts it 0.2 to 0.7 eV under the highest, and with nitrogen can put it further. Its conduction edge passes over up to as many empty levels that are spread over fewer than ten atoms.", "run_times": ["r²SCAN and HSE06 on the channel's crystal (4 atoms): 11 s on 16 vCPUs (Intel Xeon).", "melt, quench and vibrations of the glass with PET-MAD, 6 runs (104 atoms): 1,004 to 2,505 s each on 4 vCPUs (AMD EPYC, Intel Xeon).", "r²SCAN relaxation of the glass in the DFT code, 6 runs (104 atoms): 158 to 762 s each on 16 vCPUs (AMD EPYC, Intel Xeon).", "levels of the glass in the DFT code, once with HSE06 and twice with dielectric-dependent PBE0, 6 runs (104 atoms): 435 to 1,070 s each on 16 vCPUs (AMD EPYC, Intel Xeon).", "melt and quench of the insulator on the channel with PET-MAD, 10 runs (281 atoms): 891 to 1,695 s each on 16 vCPUs (AMD EPYC, Intel Xeon).", "r²SCAN relaxation of the stack in the DFT code, 10 runs (371 atoms): 471 to 1,704 s each on 16 vCPUs (Intel Xeon)."]}